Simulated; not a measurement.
{"formula": "Y2CoRuSi2", "space_group": "P-4m2", "property": "magnetic ground state among collinear orders", "method": {"name": "r²SCAN", "program": "dft", "known_error": "On metals of V to Ni other than oxides and halides in our tests, it told rightly whether a magnet has a net moment or is an antiferromagnet in 82 of 96, made strong magnets' net moments 14% too large on average, and gave moments to 13 of 22 that have no magnetic order. Its competing phases and elements may have used any of our builds. Put on one zero, their energies agreed within 0.13 meV per atom in nine of ten, but about one magnetic run in fifty ended in another state."}, "notes": ["The moments are spins alone, and a site's is that within a sphere whose radius is about 0.4 of its atom's shortest bond.", "The polarisation is averaged over about 0.1 eV.", "Moments that are too large can reverse the polarisation's sign, as they do in iron.", "r²SCAN puts the magnetic metals Cr, Fe and Co too low in energy beside many of their compounds, so one that has been made can seem unstable, most of all where that element is among its competing phases.", "In our tests r²SCAN made most magnetic metals' net moments too large, a few by over half. A weak moment can be several times too large, and even a large one may not be real."], "caution": "Some of these results are doubtful; see the notes after them.", "values": {"magnetic_order": "ferromagnetic", "kind_of_order_is_decided_in_this_method": true, "net_moment_μB_per_formula_unit": 0.09, "magnetisation_T": 0.01, "site_moments_μB": {"Co": 0.11, "Ru": -0.05}, "spin_polarisation_at_fermi_level_percent": 1, "list_of_orders": [{"order": "parallel spins", "energy_meV_per_magnetic_atom": 0}, {"order": "no moments", "energy_meV_per_magnetic_atom": 9.4}]}, "structure": {"cell": {"a": 4.048, "c": 6.657}, "sites": [["Y", "2g", 0, 0.5, 0.322], ["Co", "1a", 0, 0, 0], ["Ru", "1b", 0.5, 0.5, 0], ["Si", "2g", 0, 0.5, 0.8127]], "relaxed_in": "r²SCAN", "starting_structure": "a calculated one from the Open Quantum Materials Database"}, "ground_state": {"method": "r²SCAN", "program": "dft", "energy_above_hull_meV_per_atom": 4}, "notes_on_the_results": {"notes": ["By their coarse meshes of k-points, the list's energies can be several meV off.", "DFT often gives a metal weak moments that the real one lacks, so this one's may not be real.", "This is the lowest state found from six collinear starts. The list's distances and energies, per Co, are from rougher runs with fewer k-points, on the structure relaxed from parallel spins. With the two compared states relaxed and with the full k-points, the best other state lies 8.5 meV per Co higher."]}}